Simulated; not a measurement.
{"formula": "KCu2InCl8", "space_group": "P-1", "property": "band gap", "method": {"name": "HSE06, without phonons or spin–orbit coupling", "program": "dft", "known_error": "In our tests on 44 magnetic insulators of 3d metals, HSE06 missed the measured gap, mostly an edge of absorption, by 0.7 eV on average, and was usually too wide."}, "notes": ["Whether the gap is direct is judged in the zone of the magnetic cell, which is twice as large as the crystal's primitive cell and folds its bands.", "Excitations within a partly filled d shell can absorb light far below this gap.", "HSE06 with spin–orbit coupling isn't set up here for magnets.", "Spin–orbit coupling, which is left out, may change this gap.", "The remaining notes are on the crystal's structure and ground state.", "r²SCAN+rVV10 can choose the wrong magnetic order, or give one to a crystal that really has none."], "caution": "The crystal's structure or ground state is in some doubt; see the notes after the results.", "values": {"band_gap_eV": 2.9, "gap_type": "indirect, but nearly direct", "least_direct_gap_eV": 2.91, "band_gap_with_spin_orbit_eV": null, "sizes_of_the_largest_moments_within_atomic_spheres_μB": {"Cu": 0.66, "Cl": 0.15}}, "structure": {"cell": {"a": 6, "b": 7.898, "c": 8.03, "alpha": 105.26, "beta": 110.16, "gamma": 103.79}, "sites": [["K", "1a", 0, 0, 0], ["Cu", "2i", 0.38, 0.3072, 0.8031], ["In", "1f", 0.5, 0, 0.5], ["Cl", "2i", 0.0915, 0.7509, 0.2433], ["Cl", "2i", 0.3193, 0.2571, 0.491], ["Cl", "2i", 0.5224, 0.379, 0.1256], ["Cl", "2i", 0.358, 0.002, 0.7642]], "relaxed_in": "r²SCAN+rVV10", "starting_structure": "a calculated one from the Alexandria database"}, "ground_state": {"method": "r²SCAN+rVV10", "program": "dft", "energy_above_hull_meV_per_atom": 53, "band_gap_eV": 1.2, "magnetic_order": "antiferromagnetic"}, "notes_on_the_results": {"notes": ["The remaining notes are on the crystal's structure and ground state.", "The crystal's relaxation moved far from the starting structure."]}, "run_times": {"this_property": ["HSE06 single point with band energies (24 atoms, 18 k-points, bands at 9 k-points, spin-polarised): 86 s on 32 vCPUs (Intel Xeon)."]}}